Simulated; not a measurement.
{"film": "amorphous In–Zn oxide (In:Zn = 1:1)", "defect": "a proton", "series": "Protons in whole cells of amorphous In–Ga–Zn oxides, from film to film", "method": "Plane-wave PAW DFT in our DFT code, at the one k-point (¼, ¼, ¼) and at the film's own fixed lattice. r²SCAN found the structures, with the middle of a smooth cutoff at 330 eV in the searches and then at 540 eV. HSE06, DD-PBE0 and HISS are single points at those structures, at 510 eV. DD-PBE0 has 1/ε∞ = 0.248 of exact exchange, by the film's calculated ε∞, and HISS is a double range-separated hybrid. An even number of electrons was relaxed without spin, and then tested for a lower magnetic state in r²SCAN, but not in the hybrids. \"HSE06, relaxed\" has each structure converged again in HSE06. The search alone was at the k-point (½, ½, ½). A site is named by the metals about its O in the perfect film. The proton was relaxed from three starts on every O, and from more on the lower ones, with no anneal of the film. The hydride was relaxed in holes throughout the cell, and again about the lowest. A minimum or a hop wasn't kept if its atoms that move over 0.5 Å are 20 or more, and form a chain across the cell, and so join their own images. A glass can relax for good when it's disturbed. So at low or limiting minima the defect was undone and the film relaxed, and any gain of over 0.05 eV was added back there, and at each minimum that is nearer to that film than to the first. That test can miss a gain, so a low site may still owe some of its depth to one. It can also find a gain that a form hadn't taken, which puts that form too high. At −1, H was also searched throughout the cell as a hydroxyl beside two electrons that metals trap, mostly by drawing two metals together as the O between them made way. That search was at (¼, ¼, ¼), and passed over any form whose undoing left the glass itself lower. Each such form has its own correction for images. It had no hops, so how fast it arises is unknown. The table's energies are r²SCAN single points at 540 eV on the search's structures. An O's lowest minimum may also be one that the search for hops came upon, and the low sites were searched hardest. The cell's lowest were relaxed again at 540 eV. A linear fit of ours, of the hybrids' energies to interatomic distances, then picked any further minima of charge +1 that a hybrid might put under the lowest, and up to three of those were converged too. One was passed over if it lay in another relaxed film, or if its own or a neighbour's undoing showed a gain in r²SCAN, or by that fit one of over half its depth in a hybrid. No value is the fit's. A formation energy has the Fermi level at the same method's conduction edge, with the atoms at rest, counts O from ½O₂ and H from ½H₂, and has Kumagai and Oba's correction for a charge's images, as the mean over the cell's converged structures at that charge. The level is the Fermi level at which the lowest forms that were found at the two charges tie, wherever they lie in the cell. It's counted from that edge, so one in the gap is negative. Lengths, charges and harmonic wavenumbers are r²SCAN's. In, Ga and Zn count as bonded to O within 2.65, 2.35 and 2.5 Å, and to H within 2.45, 2.2 and 2.25. A bond to O is broken or made if it passes that by 0.15 Å on both sides.", "film's_making": "The film is modelled by 7 cubic, periodic and stoichiometric cells of 162 atoms, with no surface and no hydrogen of their own. A learned potential cooled each from a melt, at 10 K/ps from 1,900 to 700 K, at no pressure. 5 more of this film's cells were dropped for beginning to crystallise. r²SCAN relaxed the cells to zero pressure, though a cube keeps a shear stress of about 1 GPa, and aged them: it put a vacancy (neutral, and +2) or a proton at each O, or a hydride beside each metal atom, relaxed, undid that and relaxed again, and kept any form that was over 0.04 eV lower with no O–O or metal–metal bond. A wider search can still find lower ones. A sputtered or ALD film isn't made so, and its structure may differ.", "known_errors": "In six cells of different compositions, r²SCAN's search for the proton went on with more starts at every O and about 70% more hops, which lowered the lowest site in one, by 0.06 eV. An anneal by a learned potential, of 32 ps at up to 900 K, then led to a deeper site in two, by 0.12 and 0.18 eV (9 and 15% of the long-range barrier), or in all six, by up to 0.5, if changes that span the cell count. None of those cells was of lowered density. Some of a site's depth in a hybrid may be a gain of the film's that r²SCAN lacks. The remaining tests were of defects at single sites in such films. Forms in five compositions were relaxed again in cells eight times as large, in r²SCAN at the lower cutoff and with no new search. Some bare vacancies then gave their electrons to the band, and fell by 0.4 to 1.5 eV (30% of r²SCAN's gap or more), so the small cell can hold forms that a film wouldn't. They were all three neutral ones whose filled level lay within 0.3 eV of the conduction edge, three of 13 from there to 0.7, and seven of nine at +1 within 0.6, but none of 13 deeper forms. With electrons kept at the defect, 39 levels moved by 0.05 eV (root mean square; 4% of that gap), and 81 formation energies by 0.06, but 20 others, in which more than five atoms move over 0.5 Å, by 0.18 (15%). At the same structures, 16 r²SCAN levels differed in VASP by 0.04 eV, and 40 formation energies by 0.07 (root mean squares; 3 and 5% of the gap). From each method's conduction edge, 29 levels lay on average 0.57 eV higher in r²SCAN than in the RPA with G₀W₀'s edge, and 0.40 higher in HSE06 (19 and 14% of G₀W₀'s gap). DD-PBE0's and HISS's differed from the RPA's by 2 and 5% of it (root mean squares), though their gaps are 17% wider. Those tests were made before the hydroxyl was searched at −1. With about twice the starts its energy stayed within 0.05 eV at 17 of 24 sites, fell at six, by up to 0.3 eV (about 25% of r²SCAN's gap), and rose at one, by 0.4. A site then also starts from the whole cell's other minima, which lowered about one in eight, by a median of 0.3 eV and up to 1.2. Others may be missed by as much. In cells eight times as large, 20 forms with two electrons trapped beside one H were relaxed again too. Five of the nine whose filled level lay over r²SCAN's conduction edge or within 0.3 eV of it gave them to the band, but none of 11 deeper ones. With their electrons kept, their levels moved by 0.05 eV (root mean square; 3% of r²SCAN's gap). With the hydroxyl, 13 r²SCAN levels differed in VASP by 0.02 eV (2% of the gap), and 11 lay on average 0.57 eV over the RPA's, HSE06's 0.36 over, DD-PBE0's 0.04 under and HISS's 0.06 over (19, 12, 1 and 2% of G₀W₀'s gap). The correction for images puts its whole charge at the H, which by a model of two point charges lowers its level by about 0.02 eV.", "lab_check": "We found no measured thermodynamic level or formation energy of this defect in an amorphous film, so those and their trends with composition are unchecked. r²SCAN and HSE06 make H a shallow donor in crystalline ZnO, In₂O₃ and β-Ga₂O₃, as H or muonium is observed to be, while DD-PBE0 and HISS put its (+1/−1) level 0.3 eV under β-Ga₂O₃'s conduction edge. In dense amorphous InGaZnO₄ each method makes the lowest H⁺ stabler than the lowest H⁻ up to the conduction edge, in all eight cells, and in HSE06 no neutral atom was stable at any of 58 sites, as measured carriers and muons imply. A hydroxyl beside two trapped electrons, which was searched after that check, is stabler than the cell's lowest H⁺ at the edge in one of them in DD-PBE0 and HISS, and in none in r²SCAN or HSE06. With no bar set, H⁻'s filled level there (at the 50 or so sites where it stood out from the valence band) was on average 27% shallower in HSE06 than a measured state that grows with H but may be OH's, and 3 to 6% deeper in HISS and DD-PBE0. Five of hydrogen's harmonic wavenumbers in crystalline ZnO and In₂O₃ were 5.3% from measured ones in r²SCAN (root mean square, with the stretches' anharmonicity taken out), which just misses our bar of 5%. HSE06's gap of amorphous InGaZnO₄ is 21% under measured ones, and DD-PBE0's and HISS's are 8 to 9% over.", "cell": {"name": "cell 2", "atoms": "In36 Zn36 O90", "side_Å": 12.77, "film's_density_g/cm³": 6.32, "defects_per_cm³": "5e+20"}, "table_in_r²SCAN": {"columns": "the O and its metals; and at its lowest minimum, H's distances to that O and to the next in Å, the furthest move of an atom of the film in Å, and the energy. Energies are in eV, over the table's lowest.", "rows": ["72 In2Zn 0.982 2.02 0.6 0.48", "73 InZn3 1.010 1.58 0.7 1.14", "74 In3 0.985 2.00 0.7 0.55", "75 In3Zn 0.987 1.80 0.7 0.76", "76 In2Zn2 1.049 1.45 0.4 1.20", "77 In4 0.985 1.90 1.2 0.97", "78 In2Zn2 0.976 2.05 0.8 0.80", "79 In2Zn 1.010 1.64 0.6 0.35", "80 In2Zn2 0.987 1.95 1.1 0.54", "81 In2Zn2 0.996 1.68 1.1 0.30", "82 In3Zn 1.014 1.61 0.7 0.88", "83 In4 0.969 2.49 0.7 0.74", "84 In3Zn 0.989 1.83 0.8 0.73", "85 InZn3 0.972 1.96 0.7 0.29", "86 In3 0.984 2.10 0.6 0.56", "87 Zn4 0.966 2.23 0.4 0.85", "88 In2Zn2 0.980 1.97 0.8 0.36", "89 InZn3 0.999 1.68 1.0 0.35", "90 In2Zn2 0.998 1.77 1.1 0.92", "91 In3Zn 0.994 1.74 0.6 0.75", "92 InZn3 0.965 2.23 0.6 1.02", "93 InZn3 0.970 2.52 0.8 0.85", "94 In2Zn2 0.968 2.26 0.7 1.05", "95 In3Zn 0.970 2.31 0.4 0.77", "96 In4 1.000 1.60 0.7 0.82", "97 InZn2 0.997 1.66 1.6 0.35", "98 In3Zn 0.990 1.71 0.6 0.53", "99 In4 0.979 2.07 0.6 1.44", "100 In2Zn2 1.001 1.68 0.7 0.43", "101 In2Zn2 0.974 2.10 0.8 0.61", "102 InZn3 0.981 1.94 0.9 0.46", "103 In2Zn2 0.975 2.15 0.4 1.05", "104 In3Zn 0.971 2.16 1.0 0.66", "105 In2Zn2 1.001 1.63 0.7 1.12", "106 In2Zn2 0.966 2.57 1.1 0.74", "107 In2Zn 0.991 1.78 0.6 0.38", "108 In3 0.993 1.83 1.4 0.39", "109 InZn2 1.011 1.66 0.6 0.20", "110 In3Zn 0.983 1.81 0.6 0.60", "111 In2Zn2 0.994 1.84 0.4 1.23", "112 InZn3 0.971 2.35 0.8 1.33", "113 In3Zn 0.969 2.37 0.6 0.37", "114 In3Zn 1.013 1.56 0.7 1.12", "115 In4 0.983 2.02 0.5 1.34", "116 In2Zn2 0.972 2.42 0.6 0.92", "117 In2Zn2 1.011 1.60 0.6 0.36", "118 In2Zn2 0.981 1.88 0.6 1.51", "119 InZn3 0.987 1.72 0.9 0.51", "120 In2Zn2 1.038 1.54 1.0 0.67", "121 In2Zn2 0.971 2.48 0.6 0.32", "122 InZn2 0.967 2.27 0.6 0.34", "123 In3Zn 0.970 2.37 0.6 0.84", "124 In4 0.971 2.53 0.3 0.79", "125 In3Zn 1.017 1.59 0.6 0.33", "126 In2Zn 0.985 1.88 0.7 0.57", "127 In2Zn2 0.981 1.98 0.6 0.91", "128 In2Zn2 0.994 1.77 0.9 0.46", "129 In3 0.976 1.98 0.3 0.71", "130 InZn3 0.979 2.16 0.7 0.28", "131 In2Zn2 0.986 1.80 0.9 1.04", "132 In3Zn 1.029 1.51 0.6 0.40", "133 InZn3 0.969 2.48 1.1 0.82", "134 InZn3 0.976 1.94 0.8 0.00", "136 InZn3 0.979 2.17 0.8 1.30", "137 InZn3 0.995 1.71 0.6 0.66", "138 InZn3 1.003 1.61 0.8 0.79", "139 InZn3 0.982 2.04 0.4 1.21", "140 In3Zn 0.972 2.31 0.6 0.68", "141 In2Zn2 1.020 1.55 0.7 0.82", "142 In4 0.987 1.73 0.7 0.99", "143 InZn3 1.025 1.53 1.8 0.50", "144 In3Zn 0.970 2.18 0.9 0.82", "145 InZn2 0.996 1.68 0.6 0.39", "146 InZn3 1.021 1.61 0.9 0.31", "147 InZn2 1.012 1.69 0.6 0.27", "148 In3Zn 1.043 1.42 0.8 1.02", "149 InZn3 0.978 1.94 0.8 0.40", "150 In3Zn 0.967 2.43 0.6 0.98", "151 In2Zn2 0.970 2.36 0.8 1.04", "152 In3Zn 0.999 1.78 0.6 1.03", "153 In2Zn 0.991 1.72 0.6 0.69", "154 In2Zn2 0.975 2.10 1.3 0.30", "155 In3 0.970 2.35 0.6 0.66", "156 In3Zn 0.987 1.74 0.6 0.63", "157 InZn3 0.975 2.10 0.5 0.73", "158 In2Zn2 0.974 2.26 0.6 1.18", "159 InZn3 0.981 1.90 0.5 1.14", "160 In2Zn2 1.053 1.46 0.7 0.99", "161 In4 0.985 2.20 0.8 1.48"], "mean_eV": 0.73, "standard_deviation_eV": 0.33, "mean_by_metals_eV": {"InZn2": "0.31 at 5 sites", "In2Zn": "0.49 at 5 sites", "In3": "0.57 at 5 sites", "InZn3": "0.70 at 20 sites", "In3Zn": "0.73 at 19 sites", "In2Zn2": "0.80 at 26 sites", "In4": "1.07 at 8 sites"}}, "O_on_which_no_minimum_was_kept": {"In4": 1}, "cell's_gap_eV": {"r²SCAN": 0.89, "HSE06": 2.0, "DD-PBE0": 2.66, "HISS": 2.88, "HSE06, relaxed": 2.04}, "lowest_at_charge_+1": [{"site": "O 134 (InZn3)", "its_metals_in_the_perfect_film_(and_how_many_O_each_has)": "Zn at 1.92 Å (4 O), Zn at 1.96 Å (4 O), Zn at 1.98 Å (4 O), In at 2.35 Å (6 O)", "hydrogen_is": "a hydroxyl", "hydrogen": [{"nearest_O_Å": 0.977, "next_O_Å": 1.94, "between_those_O_Å": 2.76, "nearest_O's_metals": "Zn at 1.97 Å (4 O), Zn at 2.02 Å (4 O), In at 2.46 Å (6 O)", "Bader_charge_e": 0.6}], "H's_wavenumbers_cm⁻¹": [3490, 976, 690], "film's_change": {"furthest_move": "Zn by 0.83 Å", "move_over_0.5_Å": "3 Zn and 1 O", "bonds_broken": "3 Zn–O", "bonds_made": "2 Zn–O"}, "atoms_within_3.5_Å_xyz": "H 0.00 0.00 0.00; O -0.61 -0.40 -0.65; O 0.02 0.72 1.80; Zn -0.74 -1.01 2.02; Zn -0.70 0.85 -2.24; O 1.08 1.64 -1.78; Zn -0.72 -2.26 -1.27; O 2.52 -1.41 -0.45; Zn 2.54 0.27 -1.47; In -3.01 -0.09 -0.18; Zn 1.13 2.87 -0.29; Zn 1.80 0.93 2.48; O 0.33 -2.65 1.81; Zn 2.09 -2.13 1.28; O -2.59 -1.37 1.47; O -2.54 1.24 -1.79; In -1.29 2.45 1.96; O -0.76 3.33 0.02", "formation_energy_eV": {"r²SCAN": -1.46, "HSE06": -1.36, "DD-PBE0": -1.07, "HISS": -1.12, "HSE06, relaxed": -1.32}}, {"site": "O 134 (InZn3)", "its_metals_in_the_perfect_film_(and_how_many_O_each_has)": "Zn at 1.92 Å (4 O), Zn at 1.96 Å (4 O), Zn at 1.98 Å (4 O), In at 2.35 Å (6 O)", "hydrogen_is": "a hydroxyl", "hydrogen": [{"nearest_O_Å": 0.976, "next_O_Å": 1.94, "between_those_O_Å": 2.76, "nearest_O's_metals": "Zn at 1.97 Å (4 O), Zn at 2.02 Å (4 O), In at 2.46 Å (6 O)", "Bader_charge_e": 0.6}], "H's_wavenumbers_cm⁻¹": [3506, 969, 682], "film's_change": {"furthest_move": "Zn by 0.81 Å", "move_over_0.5_Å": "3 Zn and 1 O", "bonds_broken": "4 Zn–O", "bonds_made": "2 Zn–O"}, "atoms_within_3.5_Å_xyz": "H 0.00 0.00 0.00; O -0.62 -0.39 -0.64; O 0.02 0.72 1.81; Zn -0.76 -1.00 2.02; Zn -0.70 0.85 -2.24; O 1.07 1.65 -1.77; Zn -0.73 -2.26 -1.26; O 2.49 -1.40 -0.45; Zn 2.52 0.28 -1.47; In -3.01 -0.08 -0.17; Zn 1.13 2.88 -0.28; Zn 1.80 0.94 2.49; O 0.31 -2.64 1.82; Zn 2.08 -2.12 1.29; O -2.60 -1.37 1.47; O -2.55 1.25 -1.78; In -1.29 2.45 1.97; O -0.77 3.34 0.03", "formation_energy_eV": {"r²SCAN": -1.45, "HSE06": -1.36, "DD-PBE0": -1.08, "HISS": -1.17, "HSE06, relaxed": -1.32}}, {"site": "O 134 (InZn3)", "its_metals_in_the_perfect_film_(and_how_many_O_each_has)": "Zn at 1.92 Å (4 O), Zn at 1.96 Å (4 O), Zn at 1.98 Å (4 O), In at 2.35 Å (6 O)", "hydrogen_is": "a hydroxyl", "hydrogen": [{"nearest_O_Å": 0.988, "next_O_Å": 1.77, "between_those_O_Å": 2.75, "nearest_O's_metals": "Zn at 1.98 Å (4 O), Zn at 2.12 Å (4 O), Zn at 2.13 Å (4 O)", "Bader_charge_e": 0.6}], "H's_wavenumbers_cm⁻¹": [3256, 1084, 933], "film's_change": {"furthest_move": "Zn by 0.58 Å", "move_over_0.5_Å": "1 Zn and 1 O", "bonds_broken": "1 In–O and 2 Zn–O", "bonds_made": "1 Zn–O"}, "atoms_within_3.5_Å_xyz": "H 0.00 0.00 0.00; O -0.97 0.17 -0.03; O 1.68 -0.50 0.18; Zn 1.84 1.19 -0.91; Zn -1.62 -1.53 -0.83; Zn -1.40 -0.09 2.04; Zn -1.39 1.59 -1.55; Zn 1.38 -1.28 1.95; O 0.32 2.50 -1.14; O -0.44 -1.75 2.40; O -0.34 -2.22 -2.02; O -0.88 1.56 2.87; O 1.71 0.77 -2.87", "formation_energy_eV": {"r²SCAN": -1.41, "HSE06": -1.23, "DD-PBE0": -0.94, "HISS": -0.9, "HSE06, relaxed": -1.21}}], "lowest_H⁻_at_charge_−1,_from_166_starts": [{"hydrogen_is": "H on metal", "hydrogen": [{"nearest_O_Å": 2.7, "its_metals": "In at 1.80 Å (5 O), Zn at 1.90 Å (4 O)", "Bader_charge_e": -0.4}], "H's_wavenumbers_cm⁻¹": [1536, 860, 582], "film's_change": {"furthest_move": "In by 1.12 Å", "move_over_0.5_Å": "1 In, 1 O and 1 Zn", "bonds_broken": "2 In–O and 1 Zn–O", "bonds_made": "2 In–O and 1 Zn–O"}, "atoms_within_3.5_Å_xyz": "H 0.00 0.00 0.00; In 0.45 -1.68 0.46; Zn 0.89 0.39 -1.63; O -0.91 0.25 -2.53; O 1.66 -1.47 -1.56; O 1.10 2.30 -1.01; O 0.83 1.51 2.20; O -1.59 -2.32 -0.60; O 0.05 -1.58 2.51; O 2.50 -1.24 1.40; Zn -2.93 -1.14 0.39; Zn -2.34 1.31 -1.73; Zn 1.55 -0.20 2.79; O -1.90 2.59 -0.28; In 2.06 2.41 0.82; Zn -1.66 -1.55 -2.49", "formation_energy_eV": {"r²SCAN": 1.01, "HSE06": 0.89, "DD-PBE0": 0.59, "HISS": 0.52, "HSE06, relaxed": 0.83}}, {"hydrogen_is": "H on metal", "hydrogen": [{"nearest_O_Å": 2.693, "its_metals": "In at 1.80 Å (5 O), Zn at 1.89 Å (4 O)", "Bader_charge_e": -0.4}], "H's_wavenumbers_cm⁻¹": [1536, 878, 578], "film's_change": {"furthest_move": "In by 1.10 Å", "move_over_0.5_Å": "1 In and 1 O", "bonds_broken": "2 In–O", "bonds_made": "2 In–O"}, "atoms_within_3.5_Å_xyz": "H 0.00 0.00 0.00; In 0.44 -1.68 0.47; Zn 0.88 0.37 -1.63; O -0.94 0.24 -2.51; O 1.66 -1.47 -1.56; O 1.03 2.30 -1.08; O 0.78 1.54 2.17; O -1.61 -2.32 -0.58; O 0.02 -1.55 2.52; O 2.47 -1.23 1.42; Zn 1.52 -0.15 2.79; Zn -2.95 -1.15 0.42; Zn -2.43 1.22 -1.72; O -1.98 2.53 -0.31; In 1.98 2.47 0.78; Zn -1.66 -1.58 -2.49", "formation_energy_eV": {"r²SCAN": 1.02, "HSE06": 0.91, "DD-PBE0": 0.6, "HISS": 0.51, "HSE06, relaxed": 0.84}}], "level_(+1/−1)_with_H⁻_alone_at_−1,_from_the_conduction_edge_eV": {"r²SCAN": 1.23, "HSE06": 1.13, "DD-PBE0": 0.83, "HISS": 0.84, "HSE06, relaxed": 1.07}, "methods_agree_on_its_sign": true, "lowest_hydroxyls_beside_two_trapped_electrons_at_charge_−1,_from_405_starts": [{"hydrogen_is": "a hydroxyl", "hydrogen": [{"nearest_O_Å": 1.001, "next_O_Å": 1.65, "between_those_O_Å": 2.65, "nearest_O's_metals": "Zn at 1.93 Å (4 O), In at 2.14 Å (5 O)", "Bader_charge_e": 0.63}], "trapped_electrons": {"of_the_highest_filled_level": "In with 3 O has 29% (and gains 0.84 e)"}, "H's_wavenumbers_cm⁻¹": [2987, 1257, 885], "film's_change": {"furthest_move": "In by 1.88 Å", "move_over_0.5_Å": "1 In and 1 Zn", "bonds_broken": "2 In–O and 1 Zn–O", "bonds_made": "1 Zn–O"}, "atoms_within_3.5_Å_xyz": "H 0.00 0.00 0.00; O -0.41 -0.02 -0.91; O 0.66 0.03 1.51; Zn -0.94 1.77 -1.39; In -0.90 -2.06 -1.37; O 2.27 1.50 -0.77; O -0.57 -2.72 0.69; Zn -0.53 0.93 2.78; In 2.53 0.92 1.35; In 0.98 -1.98 2.05; O -1.95 -0.46 2.61; In 2.90 -0.04 -1.94", "formation_energy_eV": {"r²SCAN": 0.17, "HSE06": 0.02, "DD-PBE0": -0.26, "HISS": -0.05, "HSE06, relaxed": -0.03}, "notes": ["Here, in r²SCAN, HSE06 and relaxed HSE06, the highest filled level lies over the conduction edge or within 0.3 eV of it, so in a larger cell the band may take its electrons.", "The film doesn't go back once this form is undone, but in r²SCAN stays 0.51 eV over where it began, which could hide a gain of its own."]}, {"hydrogen_is": "a hydroxyl", "hydrogen": [{"nearest_O_Å": 0.976, "next_O_Å": 1.92, "between_those_O_Å": 2.83, "nearest_O's_metals": "Zn at 2.00 Å (5 O), Zn at 2.00 Å (4 O), Zn at 2.25 Å (5 O)", "Bader_charge_e": 0.59}], "trapped_electrons": {"of_the_highest_filled_level": "In with 3 O has 20% (and gains 0.72 e), In with 5 O has 6% (and gains 0.19 e)", "closest_of_those_metals": "In–In at 2.97 Å, against 4.58 in the perfect film"}, "H's_wavenumbers_cm⁻¹": [3492, 914, 860], "film's_change": {"furthest_move": "In by 1.59 Å", "move_over_0.5_Å": "1 In and 1 Zn", "bonds_broken": "2 In–O and 1 Zn–O", "bonds_made": "2 Zn–O"}, "atoms_within_3.5_Å_xyz": "H 0.00 0.00 0.00; O -0.44 -0.65 -0.57; O 0.76 0.59 1.66; Zn -1.70 -1.71 0.58; Zn 1.39 -1.52 -1.54; Zn -1.37 0.02 -2.22; O 2.07 0.47 -1.78; In 1.35 -1.59 1.90; In -0.23 2.42 1.47; O 2.46 -1.62 0.09; O -0.69 1.93 -2.23; In 1.32 2.44 -1.60; O -2.16 2.41 0.47; O -0.46 -2.83 1.61; Zn 3.45 -0.01 -0.40", "formation_energy_eV": {"r²SCAN": 0.39, "HSE06": 0.1, "DD-PBE0": -0.18, "HISS": -0.18, "HSE06, relaxed": 0.01}, "notes": ["Here, in r²SCAN and HSE06, the highest filled level lies over the conduction edge or within 0.3 eV of it, so in a larger cell the band may take its electrons."]}, {"hydrogen_is": "a hydroxyl", "hydrogen": [{"nearest_O_Å": 0.988, "next_O_Å": 1.71, "between_those_O_Å": 2.68, "nearest_O's_metals": "Zn at 1.91 Å (4 O), In at 2.15 Å (5 O)", "Bader_charge_e": 0.61}], "trapped_electrons": {"of_the_highest_filled_level": "In with 3 O has 23% (and gains 0.78 e), In with 5 O has 10% (and gains 0.21 e)", "closest_of_those_metals": "In–In at 2.69 Å, against 2.91 in the perfect film"}, "H's_wavenumbers_cm⁻¹": [3219, 1135, 845], "film's_change": {"furthest_move": "O by 2.13 Å", "move_over_0.5_Å": "2 O and 1 Zn", "bonds_broken": "2 In–O and 2 Zn–O", "bonds_made": "2 Zn–O"}, "atoms_within_3.5_Å_xyz": "H 0.00 0.00 0.00; O -0.10 -0.61 -0.77; O 0.59 0.93 1.31; Zn 0.54 0.23 -2.36; Zn 1.41 -0.79 1.90; In 0.23 -2.67 -0.28; O -0.10 -2.15 1.70; In 1.90 2.01 0.11; O 0.94 2.06 -1.75; O 2.34 -1.93 0.56; O -2.06 2.05 -1.03; Zn -0.62 1.72 2.55; Zn -1.81 -1.39 2.24; O -3.18 -0.51 1.20", "formation_energy_eV": {"r²SCAN": 0.49, "HSE06": 0.23, "DD-PBE0": -0.06, "HISS": -0.14, "HSE06, relaxed": 0.12}, "notes": ["Here, in r²SCAN, the highest filled level lies over the conduction edge or within 0.3 eV of it, so in a larger cell the band may take its electrons.", "The film doesn't go back once this form is undone, but in r²SCAN stays 1.32 eV over where it began, which could hide a gain of its own."]}], "that_level_with_the_lower_of_H⁻_and_a_hydroxyl_beside_two_trapped_electrons_eV": {"r²SCAN": 0.81, "HSE06": 0.69, "DD-PBE0": 0.41, "HISS": 0.5, "HSE06, relaxed": 0.65}, "methods_agree_on_that_one's_sign": true, "note_on_it": "In r²SCAN, HSE06 and relaxed HSE06 it rests on a shallow trap, whose electrons the band may take in a larger cell.", "notes": ["The defect was undone at 72 minima of charge +1, and the film gained under 0.05 eV at each."], "run_times": ["rough r²SCAN relaxations of a search, in our DFT code, 180 runs (162 to 163 atoms): 140 to 2,684 s each on 4 vCPUs (AMD EPYC, Intel Xeon).", "r²SCAN single points at the search's sites, with the search for lower states, in our DFT code, 4 runs (163 atoms): 69 to 103 s each on one H200.", "r²SCAN single points at the search's sites, with the search for lower states, in our DFT code (163 atoms): 12 s on one H100.", "r²SCAN relaxation and single point, in our DFT code, 7 runs (163 atoms): 14 to 24 s each on one H200.", "single points in HSE06, DD-PBE0, HISS, with the search for lower states, in our DFT code, 20 runs (162 to 163 atoms): 36 to 77 s each on one H200.", "HSE06 relaxation and single point, in our DFT code, 8 runs (162 to 163 atoms): 19 to 32 s each on one H200.", "r²SCAN relaxation and single point, in our DFT code, 7 runs (162 to 163 atoms): 151 to 559 s each on 8 vCPUs (AMD EPYC, Intel Xeon).", "rough r²SCAN relaxations of a search, in our DFT code (162 atoms): 50 s on 8 vCPUs (AMD EPYC).", "single points in r²SCAN, HSE06, DD-PBE0, HISS, with the search for lower states, in our DFT code (162 atoms): 122 s on one H200.", "single points in HSE06, with the search for lower states, in our DFT code (162 atoms): 38 s on one H200.", "the whole cell's rough r²SCAN force constants, by finite differences, in our DFT code, 17 runs (163 atoms): 120 to 186 s each on one H200.", "r²SCAN saddle search and single point, in our DFT code, 12 runs (163 atoms): 13 to 27 s each on one H200.", "HSE06 saddle search and single point, in our DFT code, 12 runs (163 atoms): 26 to 55 s each on one H200.", "the molecule H₂ in each method, in our DFT code (2 atoms): 56 s on one H200.", "r²SCAN force constants by finite differences, in our DFT code, 7 runs (163 atoms): 12 to 21 s each on one H200.", "single points in HSE06, DD-PBE0, HISS, with the search for lower states, in our DFT code, 3 runs (163 atoms): 39 to 53 s each on one H100.", "HSE06 relaxation and single point, in our DFT code, 3 runs (163 atoms): 22 to 31 s each on one H100.", "r²SCAN force constants by finite differences, in our DFT code, 3 runs (163 atoms): 291 to 487 s each on 8 vCPUs (AMD EPYC, Intel Xeon)."]}